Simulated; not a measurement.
{"formula": "Cs6Au3H2Br", "space_group": "C2/m", "property": "Bader charges", "method": {"name": "r²SCAN+rVV10, with Bader's analysis of the density", "program": "our DFT code", "known_error": "In our tests on over 100 crystals, our DFT code's and VASP's mean charges of an element differed by 0.01 e in the median, and by about 0.3 e at most, in perchlorates, where our DFT code's match a calculation with all the electrons."}, "notes": ["A Bader charge is not an oxidation state: in a salt it's usually smaller, and in an alloy it also counts how the atoms share the space.", "Our own script averages the atoms' charges, and gives any maximum of the density on a bond between two like atoms of a non-metal or metalloid to those atoms.", "The values leave out spin–orbit coupling.", "The remaining notes are on the crystal's structure and ground state.", "In our tests on compounds of Rh, Ir, Pd, Pt or Au with oxygen or a halogen, the gap in r²SCAN+rVV10 was typically 30 to 50% narrower than HSE06's, which may itself be too wide."], "structure": {"cell": {"a": 21.356, "b": 4.874, "c": 9.83, "beta": 105.01}, "sites": [["Cs", "4i", 0.1709, 0, 0.6025], ["Cs", "4i", 0.1737, 0, 0.0634], ["Cs", "4i", 0.4843, 0, 0.2382], ["Au", "2a", 0, 0, 0], ["Au", "4i", 0.3419, 0, 0.6771], ["H", "4i", 0.3274, 0, 0.1629], ["Br", "2c", 0, 0, 0.5]], "relaxed_in": "r²SCAN+rVV10", "starting_structure": "a calculated one from the Alexandria database"}, "values": {"mean_charges_e": {"Cs": 0.78, "Au": -0.78, "H": -0.76, "Br": -0.82}, "mean_basin_volumes_Å3": {"Cs": 41.3, "Au": 49.6, "H": 23.6, "Br": 45.1}}, "ground_state": {"method": "r²SCAN+rVV10", "program": "our DFT code", "energy_above_hull_meV_per_atom": 82, "magnetic_order": "none"}, "run_times": {"this_property": ["Our DFT code, r²SCAN+rVV10 single point with Bader charges (12 atoms, 96 k-points): 20 s on 16 vCPUs (Intel Xeon)."]}}